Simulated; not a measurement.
{"formula": "MgIn2Te4", "space_group": "I-4", "property": "Seebeck coefficient against doping and temperature", "of": {"carriers": "electrons"}, "method": {"name": "Boltzmann equation at a constant relaxation time, on HSE06's bands with spin–orbit coupling, as our own script fitted them to its levels and r²SCAN's", "program": "The DFT code and BoltzTraP2 26.3.1", "known_error": "In our only tests with gaps over 1 eV in r²SCAN, on three oxides and TiCoSb, whose gaps reach 2.2 eV, it fell short of all 14 measured coefficients, typically by a third."}, "notes": ["Each mass is that of one parabolic band with as many electrons and the same conductivity or Seebeck coefficient.", "The values without an axis are for grains of all orientations side by side.", "While one sign of carrier conducts, the coefficient depends on how the relaxation time changes with energy, and not on its length. The second set of values has scattering in proportion to the density of states, which in doped crystals missed measurements by more, nearly always falling short, and sometimes had the wrong sign.", "Doping only moves the Fermi level in the static crystal's bands, which is crude at 10²¹ per cm³. Phonon drag and polarons are left out, and whether the crystal can be so doped or so heated isn't calculated.", "The remaining notes are on the crystal's structure and ground state.", "The gap in r²SCAN+rVV10 is typically 20 to 30% too narrow, by our tests.", "With spin–orbit coupling a gap in r²SCAN+rVV10 is usually too narrow, so it needn't be nearer the real one than the gap without."], "caution": "Some of these results are doubtful; see the notes after them.", "structure": {"cell": {"a": 6.28, "c": 12.486}, "sites": [["Mg", "2a", 0, 0, 0], ["In", "2b", 0, 0, 0.5], ["In", "2c", 0, 0.5, 0.25], ["Te", "8g", 0.2273, 0.273, 0.6359]], "relaxed_in": "r²SCAN+rVV10", "starting_structure": "a calculated one from the Materials Project"}, "values": {"net_doping_per_cm3": [1e+18, 1e+19, 1e+20, 1e+21], "seebeck_coefficient_microvolt_per_K": {"300 K": [-275, -118, -90, -46], "600 K": [-436, -262, -166, -88], "900 K": [-577, -387, -236, -121]}, "seebeck_coefficient_with_scattering_by_density_of_states_microvolt_per_K": {"300 K": [-219, -58, 41, -6], "600 K": [-318, -132, 9, 2], "900 K": [-409, -215, -48, 6]}, "seebeck_coefficient_by_axis_microvolt_per_K": {"a": {"300 K": [-276, -120, -94, -49], "600 K": [-443, -270, -174, -91], "900 K": [-588, -398, -245, -125]}, "c": {"300 K": [-271, -113, -73, -32], "600 K": [-413, -237, -133, -68], "900 K": [-536, -346, -196, -97]}}, "conductivity_over_relaxation_time_1e18_per_ohm_m_s": {"300 K": [0.15, 1.3, 8.1, 43], "600 K": [0.11, 0.99, 7.0, 41], "900 K": [0.071, 0.68, 5.7, 38]}, "conductivity_over_relaxation_time_by_axis_1e18_per_ohm_m_s": {"a": {"300 K": [0.16, 1.5, 9.6, 56], "600 K": [0.12, 1.1, 8.3, 53], "900 K": [0.084, 0.82, 7.0, 49]}, "c": {"300 K": [0.12, 1.0, 5.3, 17], "600 K": [0.078, 0.7, 4.2, 17], "900 K": [0.044, 0.42, 3.1, 15]}}, "undoped_seebeck_coefficient_microvolt_per_K": {"900 K": -340}, "undoped_seebeck_coefficient_with_scattering_by_density_of_states_microvolt_per_K": {"900 K": -864}, "undoped_seebeck_coefficient_by_axis_microvolt_per_K": {"a": {"900 K": -442}, "c": {"900 K": -38}}, "undoped_conductivity_over_relaxation_time_1e18_per_ohm_m_s": {"900 K": 8.9e-05}, "undoped_conductivity_over_relaxation_time_by_axis_1e18_per_ohm_m_s": {"a": {"900 K": 9.9e-05}, "c": {"900 K": 6.7e-05}}, "undoped_carriers_of_each_sign_per_cm3": {"900 K": 820000000000000.0}, "fermi_level_above_the_conduction_band_bottom_eV": {"300 K": [-0.01, 0.08, 0.22, 0.41], "600 K": [-0.11, 0.02, 0.18, 0.39], "900 K": [-0.26, -0.08, 0.11, 0.36]}, "conductivity_mass_in_electron_masses": {"300 K": [0.19, 0.21, 0.35, 0.66], "600 K": [0.26, 0.28, 0.41, 0.69], "900 K": [0.4, 0.41, 0.5, 0.75]}, "seebeck_mass_in_electron_masses": {"300 K": [0.18, 0.2, 0.68, 1.6], "600 K": [0.32, 0.38, 0.76, 1.5], "900 K": [0.64, 0.68, 0.93, 1.5]}, "highest_power_factor_over_relaxation_time_1e10_W_per_m_K2_s": {"300 K": 9.2, "600 K": 31, "900 K": 55}, "doping_at_that_power_factor_per_cm3": {"300 K": 1e+21, "600 K": 1e+21, "900 K": 1e+21}, "seebeck_coefficient_at_that_power_factor_microvolt_per_K": {"300 K": -46, "600 K": -89, "900 K": -123}, "with_a_coefficient_of_at_least_100_microvolt_per_K": {"highest_power_factor_over_relaxation_time_1e10_W_per_m_K2_s": {"300 K": 2.1, "600 K": 31}, "doping_at_that_power_factor_per_cm3": {"300 K": 2e+19, "600 K": 7e+20}, "seebeck_coefficient_at_that_power_factor_microvolt_per_K": {"300 K": -101, "600 K": -101}}, "gap_of_these_bands_eV": 1.74}, "ground_state": {"method": "r²SCAN+rVV10", "program": "dft", "energy_above_hull_meV_per_atom": 0, "magnetic_order": "none"}, "notes_on_the_results": {"notes": ["The bands are r²SCAN's, corrected by a fit to HSE06's own levels at 41 k-points. Near the edges the fit misses a point that is left out of it by about 3 meV, on average.", "The bands have a gap of 1.74 eV, against a gap of 1.46 eV in r²SCAN with spin–orbit coupling.", "Within 0.3 eV of their bottom, the conduction bands have minima at Γ (one valley), at the zone-boundary point k = (0.5, 0.5, 0) (2 valleys, 0.18 eV higher), at the zone-boundary point k = (0, 0, 1) (one valley, 0.20 eV higher) and at the zone-boundary point k = (0, 0, 1) (one valley, 0.27 eV higher). Here k is in the reciprocal axes of the conventional cell. Valleys with a barrier of under 15 meV between them count as one. Where two bands cross, the interpolation can make the crossing look like a valley.", "The sums count the calculated bands' states within 1.2 eV of the band edges, with BoltzTraP2's limit on the Fermi function's argument (fd._FD_XMAX) set to 60. For the second set, our script finds the mean squared velocity at each energy in bins of 0.005 meV, on up to eight randomly shifted k-meshes.", "BoltzTraP2 interpolated the bands from 224 k-points that symmetry leaves distinct, and misses further points near the edges by about 1 meV. As a check, the sums were repeated with those further points in the interpolation, with other random shifts. That changes the given tables of Seebeck coefficients and conductivities by 3% or less, with a coefficient's size taken as at least 86 μV/K and at most 500.", "The undoped values hang on the gap, and the coefficient above all on the assumption that electrons and holes have the same relaxation time. At 900 K they hold only for a perfect crystal, since a real one's defects can outnumber so few carriers. At 300 and 600 K so few carriers cross the gap that they aren't given.", "The highest power factor is sought among the dopings of 10¹⁷ to 10²¹ per cm³ that give the coefficient the carriers' own sign, and leave the Fermi level within 0.5 eV of the gap. At 300 K it is still rising at one of those limits. At 300 and 600 K its coefficient is under 100 μV/K in size, so the carriers' own conduction of heat would leave a poor thermoelectric."]}, "run_times": {"this_property": ["r²SCAN single point, 2 runs (7 atoms): 8 s (36 k-points) and 12 s (144 k-points) on 4 vCPUs (AMD EPYC).", "r²SCAN single point with band energies, 2 runs (7 atoms, 36 k-points): 11 s (bands at 13 k-points) and 16 s (bands at 49 k-points) on 4 vCPUs (AMD EPYC).", "r²SCAN+SOC single point with band energies, 4 runs (7 atoms, 36 k-points): from 10 s (bands at 21 k-points) to 31 s (bands at 115 k-points) on 16 vCPUs (AMD EPYC), summing to 83 s.", "r²SCAN+SOC single point with band energies, 2 runs (7 atoms, 36 k-points): 14 s (bands at 3 k-points) and 17 s (bands at 5 k-points) on 4 vCPUs (AMD EPYC).", "Gaussian-process model of a hybrid's correction to the bands, 3 runs: 1 to 2 s each on 4 vCPUs (AMD EPYC), summing to 4 s.", "HSE06+SOC single point with band energies, 2 runs (7 atoms, 16 k-points, light settings): 89 s (bands at 20 k-points) and 96 s (bands at 16 k-points) on 16 vCPUs (AMD EPYC).", "BoltzTraP2, band interpolation and Boltzmann transport, 2 runs (7 atoms, 14 bands): 39 s (224 irreducible k-points) and 44 s (256 irreducible k-points) on 4 vCPUs (AMD EPYC).", "BoltzTraP2, band interpolation and search for valleys (7 atoms, 14 bands, 224 irreducible k-points): 9 s on 4 vCPUs (AMD EPYC).", "Together these used 83 vCPU-minutes."]}}